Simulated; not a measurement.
{"formula": "RbBiSiS4", "space_group": "P2_1/c", "property": "electronic permittivity and Born charges", "method": {"name": "HSE06 perturbation theory, with the ions held, on the structure from r²SCAN+rVV10", "program": "dft", "known_error": "In our tests of HSE06 on 19 crystals without moments, the electronic permittivity was typically 2% from the measured one, and at worst 35% too low."}, "notes": ["The indices and the reflectance, at normal incidence, hold well below the gap and above the vibrations, and the polarisability is by Clausius and Mossotti's relation. A single permittivity is a mean over directions, and the single index and the reflectance follow from the mean electronic permittivity. The principal indices are listed lowest first, and the birefringence is their spread.", "Tensors have x along a and y in the plane of a and b, and a Born tensor is that of the atom at its site's listed position, with a row for each direction of the field. An element's sites are numbered in the structure's order.", "The structure's stability wasn't tested in HSE06.", "The values leave out spin–orbit coupling.", "The remaining notes are on the crystal's structure and ground state.", "Without spin–orbit coupling, the gap in r²SCAN+rVV10 of a compound of Pb, Bi or Po can be far wider than the real one, as it is in PbTe and Bi₂Te₃.", "With spin–orbit coupling a gap in r²SCAN+rVV10 is usually too narrow, so it needn't be nearer the real one than the gap without."], "caution": "Some of these results are doubtful; see the notes after them.", "structure": {"cell": {"a": 6.47, "b": 6.731, "c": 17.745, "beta": 108.33}, "sites": [["Rb", "4e", 0.219, 0.2534, 0.4655], ["Bi", "4e", 0.2617, 0.2051, 0.2226], ["Si", "4e", 0.2971, 0.7304, 0.8412], ["S", "4e", 0.0944, 0.7555, 0.414], ["S", "4e", 0.0978, 0.685, 0.7205], ["S", "4e", 0.4775, 0.5065, 0.1351], ["S", "4e", 0.4914, 0.509, 0.3557]], "relaxed_in": "r²SCAN+rVV10", "starting_structure": "a measured one from the Crystallography Open Database"}, "values": {"electronic_permittivity": 5.41, "refractive_index": 2.33, "principal_refractive_indices": [2.028, 2.412, 2.51], "birefringence": 0.482, "reflectance_below_the_gap": 0.159, "electronic_polarisability_Å3_per_formula_unit": 26.1, "electronic_permittivity_tensor": [[6.3, 0, -0.04], [0, 5.82, 0], [-0.04, 0, 4.11]], "born_charges_e": [{"site": "Rb", "mean": 1.44, "tensor": [[1.19, 0.02, -0.09], [-0.01, 1.24, -0.09], [-0.1, -0.03, 1.89]]}, {"site": "Bi", "mean": 4.62, "tensor": [[5.97, 0.34, 0.09], [-0.65, 5.17, -0.19], [0.15, -0.42, 2.71]]}, {"site": "Si", "mean": 2.27, "tensor": [[3.52, 0.55, -0.01], [0.1, 2.32, 1.07], [-0.41, 0.11, 0.96]]}, {"site": "S1", "mean": -1.9, "tensor": [[-2.86, -0.07, -0.1], [-0.48, -1.01, -0.14], [-0.07, -0.1, -1.81]]}, {"site": "S2", "mean": -2.21, "tensor": [[-2.91, 1.15, -0.1], [1.01, -2.55, -0.78], [0.08, -0.32, -1.16]]}, {"site": "S3", "mean": -2.05, "tensor": [[-2.13, -0.36, -0.29], [-0.46, -2.5, -0.4], [0.04, -0.23, -1.52]]}, {"site": "S4", "mean": -2.17, "tensor": [[-2.79, -0.19, 0.51], [-0.26, -2.65, -0.11], [0.31, -0.03, -1.06]]}]}, "ground_state": {"method": "r²SCAN+rVV10", "program": "dft", "energy_above_hull_meV_per_atom": 0, "magnetic_order": "none"}, "notes_on_the_results": {"notes": ["Those differ slightly, which adds to the error of any difference between the runs, and can by itself fail a check.", "The field's k-mesh was a little too coarse. So HSE06's response is corrected by two thirds of the change that r²SCAN shows from that mesh to a converged one, since HSE06's electronic permittivity changed by about that share in our tests. Uncorrected, the mean electronic permittivity is 5.35."]}, "run_times": {"this_property": ["HSE06 single point (28 atoms, 9 k-points): 21 s on 16 vCPUs (AMD EPYC).", "HSE06 DFPT permittivity and Born charges with their ground state (28 atoms, 9 k-points): 26 min on 32 vCPUs (Intel Xeon).", "r²SCAN DFPT permittivity and Born charges with their ground state (28 atoms, 9 k-points): 1.7 min on 16 vCPUs (Intel Xeon).", "r²SCAN DFPT permittivity and Born charges with their ground state (28 atoms, 24 k-points, further k-points of its own for the field's response): 31 s on 16 vCPUs (AMD EPYC).", "Together these used 15 vCPU-hours."]}}